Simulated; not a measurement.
{"formula": "C24H24FeN6O2Se2", "space_group": "P-1", "property": "Bader charges", "method": {"name": "r²SCAN+rVV10, with Bader's analysis of the density", "program": "our DFT code", "known_error": "In our tests on over 100 crystals, our DFT code's and VASP's mean charges of an element differed by 0.01 e in the median, and by about 0.3 e at most, in perchlorates, where our DFT code's match a calculation with all the electrons."}, "notes": ["Sites are numbered by element in the order of the structure's list, and are given only where an element's atoms differ by 0.05 e or more.", "A Bader charge is not an oxidation state: in a salt it's usually smaller, and in an alloy it also counts how the atoms share the space.", "Our own script averages the atoms' charges, and gives any maximum of the density on a bond between two like atoms of a non-metal or metalloid to those atoms.", "The remaining notes are on the crystal's structure and ground state.", "Without a U, the gap in r²SCAN+rVV10 of a compound with moments on an open d shell can be several times too narrow.", "r²SCAN+rVV10 can choose the wrong magnetic order, or give one to a crystal that really has none."], "caution": "The crystal's structure or ground state is in some doubt; see the notes after the results.", "values": {"mean_charges_e": {"N": -1.37, "H": 0.11, "Fe": 1.52, "C": 0.27, "O": -1.21, "Se": 0.0}, "charges_of_unlike_sites_e": {"N1": -1.33, "N2": -1.46, "N3": -1.34, "H1": 0.09, "H2": 0.63, "H3": 0.09, "H4": 0.07, "H5": 0.09, "H6": 0.01, "H7": 0.09, "H8": 0.03, "H9": 0.09, "H10": 0.03, "H11": 0.1, "H12": 0.07, "C1": 0.55, "C2": 0.53, "C3": 0.55, "C4": 0.0, "C5": -0.02, "C6": 0.69, "C7": 0.0, "C8": -0.03, "C9": 0.48, "C10": 0.51, "C11": -0.04, "C12": -0.03}, "mean_basin_volumes_Å3": {"N": 15.8, "H": 6.1, "Fe": 9.6, "C": 10.4, "O": 14.5, "Se": 36.5}}, "structure": {"cell": {"a": 8.467, "b": 8.696, "c": 9.03, "alpha": 93.65, "beta": 111.52, "gamma": 97.17}, "sites": [["N", "2i", 0.0594, 0.7511, 0.3842], ["N", "2i", 0.1591, 0.8346, 0.056], ["N", "2i", 0.1858, 0.1582, 0.2145], ["H", "2i", 0.0297, 0.3254, 0.1868], ["H", "2i", 0.0529, 0.1471, 0.7592], ["H", "2i", 0.0509, 0.5738, 0.2191], ["H", "2i", 0.0834, 0.9205, 0.5663], ["H", "2i", 0.2586, 0.7814, 0.7845], ["H", "2i", 0.3337, 0.1359, 0.7814], ["H", "2i", 0.3296, 0.5258, 0.7157], ["H", "2i", 0.3392, 0.2446, 0.9569], ["H", "2i", 0.36, 0.0048, 0.2621], ["H", "2i", 0.365, 0.0452, 0.9593], ["H", "2i", 0.4756, 0.3901, 0.6254], ["H", "2i", 0.4479, 0.8514, 0.4718], ["Fe", "1a", 0, 0, 0], ["C", "2i", 0.0994, 0.6142, 0.3461], ["C", "2i", 0.1178, 0.8092, 0.5387], ["C", "2i", 0.1467, 0.2905, 0.2657], ["C", "2i", 0.1985, 0.5272, 0.4601], ["C", "2i", 0.216, 0.7317, 0.6606], ["C", "2i", 0.2231, 0.7219, 0.0566], ["C", "2i", 0.2454, 0.38, 0.4124], ["C", "2i", 0.2556, 0.5889, 0.621], ["C", "2i", 0.2982, 0.1299, 0.8862], ["C", "2i", 0.3305, 0.1105, 0.3089], ["C", "2i", 0.3926, 0.326, 0.5103], ["C", "2i", 0.4355, 0.1903, 0.4569], ["O", "2i", 0.1185, 0.0791, 0.8388], ["Se", "2i", 0.3145, 0.5509, 0.0493]], "relaxed_in": "r²SCAN+rVV10", "starting_structure": "a measured one from the Crystallography Open Database"}, "ground_state": {"method": "r²SCAN+rVV10", "program": "our DFT code", "energy_above_hull_meV_per_atom": 230, "magnetic_order": "ferromagnetic", "kind_of_order_is_decided_in_this_method": false}, "notes_on_the_results": {"notes": ["The remaining notes are on the crystal's structure and ground state.", "Its volume ends 5% smaller than in the measured structure from which it began. The calculation leaves out thermal and zero-point expansion.", "The magnetic order is undecided, since the lowest states are too close to rank with confidence. The spins lie 8.5 Å or more apart and hardly couple, so they would be paramagnetic at all but the lowest temperatures."]}, "run_times": {"this_property": ["Our DFT code, r²SCAN+rVV10 single point with Bader charges (59 atoms, 72 k-points, spin-polarised): 5.1 min on 16 vCPUs (Intel Xeon)."]}}